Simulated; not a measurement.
{"formula": "SrRu2Sn3", "space_group": "Cmcm", "property": "electric field gradients and quadrupole couplings", "method": {"name": "r²SCAN", "program": "dft", "known_error": "In our tests on 74 crystals, 83 quadrupole couplings of various elements lay typically 10% from the measured ones, and within 25% four times in five, though small ones can be far off."}, "notes": ["The gradients are for atoms at rest. Vzz is the tensor's principal value of largest size. A coupling is the size of eQVzz/h, for the isotope's tabulated quadrupole moment Q (Stone, IAEA, INDC(NDS)-0833, 2021). A site's number counts its element's sites in the structure's order.", "Spin–orbit coupling is left out, which can move the gradients at and beside Sn. In our tests it moved some heavy elements' by next to nothing, and Bi's in Bi₂Se₃ by over half."], "caution": "Some of these results are doubtful; see the notes after them.", "values": {"sites": {"Sr": {"Vzz_1e21_V_per_m2": -4.67, "asymmetry": 0.28, "isotope": "87Sr", "quadrupole_coupling_size_MHz": 34.4, "highest_NQR_line_MHz": 5.7}, "Ru": {"Vzz_1e21_V_per_m2": 2.96, "asymmetry": 0.89, "Vzz_axis": "at 75° to its shortest bond (to Sn)", "isotope": "101Ru", "quadrupole_coupling_size_MHz": 33.0, "highest_NQR_line_MHz": 8.88}, "Sn1": {"Vzz_1e21_V_per_m2": 24.9, "asymmetry": 0.8}, "Sn2": {"Vzz_1e21_V_per_m2": -14.7, "asymmetry": 0.85}}}, "structure": {"cell": {"a": 10.535, "b": 8.414, "c": 6.048}, "sites": [["Sr", "4c", 0, 0.1353, 0.25], ["Ru", "8e", 0.2948, 0, 0], ["Sn", "4c", 0, 0.5178, 0.25], ["Sn", "8g", 0.1835, 0.7823, 0.25]], "relaxed_in": "r²SCAN", "starting_structure": "a calculated one from the Alexandria database"}, "ground_state": {"method": "r²SCAN", "program": "dft", "energy_above_hull_meV_per_atom": 97, "magnetic_order": "none"}, "notes_on_the_results": {"notes": ["At Ru, a coarser mesh of k-points changes the gradient by 5%.", "By Löwdin's projections, Ru's d orbitals hold 7.65 electrons, and dxy + dx²−y² − (dxz + dyz)/2 − dz² is 0.00, with z along the axis of Vzz. These counts move charge from anions to cations, so they compare only between sites with like neighbours, and to about 0.03 electron. A positive imbalance makes Vzz more positive, but uneven p orbitals, which aren't counted, often outweigh it.", "At Sr, Sn1 and Sn2, a coarser mesh of k-points may change the gradient by up to a quarter, or by 0.04 × 10²¹ V/m² where it is small.", "Where the asymmetry is near 1, Vzz's sign and axis say little."]}, "run_times": {"this_property": ["r²SCAN single point with electric field gradients, 2 runs (12 atoms): 9 s (336 k-points) and 18 s (672 k-points) on 16 vCPUs (Intel Xeon).", "r²SCAN single point (12 atoms, 336 k-points): 15 s on 16 vCPUs (Intel Xeon).", "Together these used 11 vCPU-minutes."]}}